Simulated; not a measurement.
{"formula": "Am4CmN5", "space_group": "I4/m", "property": "magnetic ground state among collinear orders", "method": {"name": "r²SCAN", "program": "dft", "known_error": "On compounds of Ce, Yb and the actinides in our tests, it told rightly whether a magnet has a net moment or is an antiferromagnet in 29 of 41, and gave moments to 30 of 43 that have no magnetic order."}, "notes": ["The moments are spins alone, and a site's is that within a sphere whose radius is about 0.4 of its atom's shortest bond.", "A label such as N1 counts that element's sites, in the structure's order.", "The values with spin–orbit coupling rest on a further run, with no atom moved and the spins started along c. All the others leave it out.", "The polarisation is averaged over about 0.1 eV.", "Nearly all the compounds of Am and Cm from which the hull is built are copies of like elements' compounds, so a missing competing phase is likelier than usual.", "A partly filled 5f shell has several states in r²SCAN, and a calculation can end in one that is up to 0.1 eV per atom above the lowest, with another gap and another ranking of the magnetic orders. In our tests, r²SCAN's volumes for metals with moments on americium ran from 4 to 15% too large. In our tests against measurement, r²SCAN bound trivalent americium too weakly, by about 0.8 eV for each Am atom, and tetravalent by 0.4. So it can make americium divalent where it really isn't.", "The moments on americium are the spins alone, without the orbital moment. In trivalent americium, the usual kind, the orbital moment cancels the spin, so americium may really have no moment.", "The fillings of the 5f orbitals in these states weren't compared, so some of the difference between them may not be a coupling of the spins.", "r²SCAN can give a metal moments that are too large, or that the real one lacks, and can choose the wrong order."], "caution": "Some of these results are doubtful; see the notes after them.", "values": {"magnetic_order": "ferromagnetic", "kind_of_order_is_decided_in_this_method": true, "net_moment_μB_per_formula_unit": 31.0, "magnetisation_T": 2.3, "site_moments_μB": {"Am": 5.59, "Cm": 6.5, "N1": -0.31, "N2": -0.34}, "spin_polarisation_at_fermi_level_percent": 100, "whole_band_gap_of_the_insulating_spin_eV": 1.45, "with_spin_orbit": {"sizes_of_spin_moments_μB": {"Am": 5.36, "Cm": 6.31, "N": 0.3}, "net_spin_moment_μB_per_formula_unit": 30.16}, "without_it_on_the_same_k_points": {"sizes_of_spin_moments_μB": {"Am": 5.59, "Cm": 6.5, "N": 0.33}, "net_spin_moment_μB_per_formula_unit": 31.0}, "list_of_orders": [{"order": "parallel spins", "energy_meV_per_magnetic_atom": 0}, {"order": "Am opposed to Cm (spins opposed in none of the Am–Am pairs at 3.54 Å, all of the Am–Cm pairs at 3.54 Å, all at 5.00 Å, none of the Am–Am pairs at 5.01 Å and none of the Cm–Cm pairs at 5.01 Å)", "energy_meV_per_magnetic_atom": 67}, {"order": "spins opposed in 1/3 of the Am–Am pairs at 3.54 Å, 1/3 of the Am–Cm pairs at 3.54 Å, none at 5.00 Å, 2/5 of the Am–Am pairs at 5.01 Å and all of the Cm–Cm pairs at 5.01 Å", "energy_meV_per_magnetic_atom": 107}, {"order": "spins opposed in half of the Am–Am pairs at 3.54 Å, half of the Am–Cm pairs at 3.54 Å, all at 5.00 Å, all of the Am–Am pairs at 5.01 Å and all of the Cm–Cm pairs at 5.01 Å", "energy_meV_per_magnetic_atom": 206}]}, "structure": {"cell": {"a": 7.914, "c": 5.01}, "sites": [["Am", "8h", 0.1996, 0.4003, 0], ["Cm", "2a", 0, 0, 0], ["N", "2b", 0, 0, 0.5], ["N", "8h", 0.101, 0.6981, 0]], "relaxed_in": "r²SCAN", "starting_structure": "a guess, made by putting other elements into another crystal's structure, with its cell estimated from like compounds, by learned potentials and a fit to DFT's volumes"}, "ground_state": {"method": "r²SCAN", "program": "dft", "energy_above_hull_meV_per_atom": 2}, "notes_on_the_results": {"notes": ["By their coarse meshes of k-points, the list's energies can be several meV off.", "The crystal's relaxation began in space group I4 with 10 atoms in the primitive cell, and ended within 0.03 Å of the higher symmetry of space group I4/m.", "The pairs that N bridges at over 140° are Am–N–Cm at 5.00 Å (180°); Am–N–Am at 5.01 Å (179 to 180°); and Cm–N–Cm at 5.01 Å (180°).", "This is the lowest state found from 11 collinear starts. The list's distances and energies, per Am or Cm atom, are from rougher runs with fewer k-points, on the structure relaxed from parallel spins. With the two compared states relaxed and with the full k-points, the best other state lies 63 meV per Am or Cm atom higher. The list leaves out further states, from +131 up.", "It is a half-metal, with its gap in the minority spin. DFT can miss strong correlation in the 5f bands of americium, so the real states at the Fermi level may be quite different.", "Spin–orbit coupling takes the ground state's density of states at the Fermi level from 0.82 to 1.11 per eV per atom. So large a change may come from a sharp peak, and is then unreliable."]}}